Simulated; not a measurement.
{"formula": "Hf3NiRh2InAl2", "space_group": "Amm2", "property": "relaxed structure and formation energy", "method": {"name": "r²SCAN", "program": "dft", "known_error": "On alloys and other crystals with few anions or none in our tests, it missed measured formation enthalpies by 0.05 eV per atom and volumes by 1.5% on average. Its competing phases and elements may have used any of our builds. Put on one zero, their energies agreed within 0.13 meV per atom in nine of ten, but about one magnetic run in fifty ended in another state."}, "notes": ["A learned potential took the relaxation's first steps, and DFT finished it. No distortion of lower symmetry was looked for, except any that an order of spins or orbitals brings, so the crystal may be unstable against one.", "The values with spin–orbit coupling rest on a further run, with no atom moved. All the others leave it out.", "The hull is built from a list of measured and predicted phases of these elements, in the same method. Most of those were relaxed by a learned potential and then loosely by DFT, which in a few left the potential's cell as it was.", "In our tests the cohesive energies of 22 transition metals missed by 0.4 eV per atom on average, and a compound carries its elements' errors in proportion.", "The states at the Fermi level are averaged over about 0.1 eV.", "A label such as Hf1 counts that element's sites, in the structure's order.", "Our list of phases has no other structure of this formula, so none was compared."], "values": {"formation_energy_eV_per_atom": -0.771, "energy_above_hull_meV_per_atom": 11, "cohesive_energy_eV_per_atom": 5.68, "band_gap_eV": 0.0, "states_at_fermi_level_per_eV_per_atom": 0.47, "unenhanced_sommerfeld_coefficient_mJ_per_K2_per_mol_of_atoms": 1.11, "density_g_per_cm3": 10.57, "volume_Å3_per_atom": 16.91, "magnetic_order": "none", "formation_energy_with_spin_orbit_eV_per_atom": -0.773, "band_gap_with_spin_orbit_eV": 0.0, "states_at_fermi_level_with_spin_orbit_per_eV_per_atom": 0.46, "dimensions_of_bonding": 3, "is_polar": true, "nearest_neighbours_Å": {"Ni–Al": 2.43, "Ni–In": 2.61, "Hf–Rh": 2.68, "Hf–Ni": 2.7}, "neighbours": {"Hf1": "1 Ni at 2.70 Å, 4 Rh at 2.80 Å, 4 Al at 3.01 Å, 2 In at 3.08 Å and 2 Hf at 3.31 Å", "Hf2": "4 Rh (2 at 2.68 and 2 at 2.84 Å), 4 Al (2 at 2.98 and 2 at 3.05 Å), 1 Ni at 3.03 Å, 2 In at 3.08 Å and 2 Hf at 3.31 Å", "Ni": "4 Al at 2.43 Å, 2 In at 2.61 Å and 3 Hf (1 at 2.70 and 2 at 3.03 Å)", "Rh": "6 Hf (2 at 2.68, 2 at 2.80 and 2 at 2.84 Å), 2 Al at 2.73 Å and 1 In at 2.82 Å", "In": "2 Ni at 2.61 Å, 2 Rh at 2.82 Å, 6 Hf at 3.08 Å, 2 Al at 3.21 Å and 2 In at 3.31 Å", "Al": "2 Ni at 2.43 Å (86° apart), 2 Rh at 2.73 Å and 6 Hf (2 at 2.98, 2 at 3.01 and 2 at 3.05 Å)"}, "shortest_distances_of_other_pairs_Å": {"Al–Al": 3.21, "Ni–Ni": 3.31, "Rh–Rh": 3.31}, "lowest_mixture_of_other_formulas": [{"formula": "Hf3NiRh2Al3", "space_group": "P-62m", "share_of_atoms": 0.333, "formation_energy_eV_per_atom": -0.837, "structure_is_from": "OQMD"}, {"formula": "Hf3Rh2In3", "space_group": "P-62m", "share_of_atoms": 0.296, "formation_energy_eV_per_atom": -0.642, "structure_is_by_analogy": true}, {"formula": "HfNiAl", "space_group": "P-62m", "share_of_atoms": 0.222, "formation_energy_eV_per_atom": -0.674, "structure_is_from": "the Materials Project"}, {"formula": "Rh2HfAl", "space_group": "I4/mmm", "share_of_atoms": 0.148, "formation_energy_eV_per_atom": -1.094, "structure_is_from": "OQMD"}], "energy_above_that_mixture_meV_per_atom": 11}, "structure": {"cell": {"a": 3.31, "b": 12.571, "c": 7.316}, "sites": [["Hf", "2a", 0, 0, 0], ["Hf", "4d", 0, 0.2043, 0.4112], ["Ni", "2a", 0, 0, 0.6304], ["Rh", "4e", 0.5, 0.1693, 0.1014], ["In", "2b", 0.5, 0, 0.3551], ["Al", "4e", 0.5, 0.1278, 0.7352]], "relaxed_in": "r²SCAN", "before_relaxation": {"source": "a calculated one from the Open Quantum Materials Database", "space_group": "Amm2", "cell": {"a": 3.4, "b": 12.509, "c": 7.284}, "sites": [["Hf", "2a", 0, 0, 0], ["Hf", "4d", 0, 0.2058, 0.4088], ["Ni", "2a", 0, 0, 0.6307], ["Rh", "4e", 0.5, 0.1693, 0.0992], ["In", "2b", 0.5, 0, 0.355], ["Al", "4e", 0.5, 0.1276, 0.7326]]}}, "notes_on_the_results": {"notes": ["The formation energy is relative to hcp Hf, ferromagnetic fcc Ni, fcc Rh, tetragonal In and fcc Al.", "No lower state came from starting with parallel or opposed spins."]}, "run_times": {"relaxation_and_ground_state": ["The learned potential PET-OMat, first guess at the structure, which DFT may not use (9 atoms): 8 s on 4 vCPUs (Intel Xeon).", "r²SCAN single point, 7 runs (9 atoms): from 15 s (224 k-points, light settings) to 32 s (600 k-points) on 4 vCPUs (AMD EPYC), summing to 2.8 min.", "r²SCAN single point, 5 runs (spin-polarised, light settings): from 15 s (9 atoms, 224 k-points) to 26 s (18 atoms, 128 k-points) on 16 vCPUs (AMD EPYC), summing to 1.8 min.", "r²SCAN relaxation, 2 runs (9 atoms): 20 s (275 k-points, 7 steps) and 25 s (600 k-points, 5 steps) on 16 vCPUs (AMD EPYC).", "r²SCAN single point with band energies (9 atoms, 288 k-points, bands at 256 k-points): 22 s on 16 vCPUs (AMD EPYC).", "r²SCAN single point with density of states (9 atoms, 144 k-points, 1,152-point k-mesh for the density of states): 15 s on 16 vCPUs (AMD EPYC).", "r²SCAN+SOC single point with density of states (9 atoms, 144 k-points, 1,152-point k-mesh for the density of states): 53 s on 16 vCPUs (AMD EPYC).", "Together these used 76 vCPU-minutes."]}}